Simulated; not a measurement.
{"formula": "Ti4C3As", "space_group": "P6_3/mmc", "property": "relaxed structure and formation energy", "method": {"name": "r²SCAN", "program": "dft", "known_error": "On alloys and other crystals with few anions or none in our tests, it missed measured formation enthalpies by 0.05 eV per atom and volumes by 1.5% on average. Its competing phases and elements may have used any of our builds. Put on one zero, their energies agreed within 0.13 meV per atom in nine of ten, but about one magnetic run in fifty ended in another state."}, "notes": ["A learned potential took the relaxation's first steps, and DFT finished it. No distortion of lower symmetry was looked for, except any that an order of spins or orbitals brings, so the crystal may be unstable against one.", "The hull is built from a list of measured and predicted phases of these elements, in the same method. Most of those were relaxed by a learned potential and then loosely by DFT, which in a few left the potential's cell as it was.", "In our tests the cohesive energies of 22 transition metals missed by 0.4 eV per atom on average, and a compound carries its elements' errors in proportion.", "The states at the Fermi level are averaged over about 0.1 eV.", "A label such as Ti1 counts that element's sites, in the structure's order.", "Our list of phases has no other structure of this formula, so none was compared."], "structure": {"cell": {"a": 3.136, "c": 21.914}, "sites": [["Ti", "4e", 0, 0, 0.1633], ["Ti", "4f", "1/3", "2/3", 0.0545], ["C", "2a", 0, 0, 0], ["C", "4f", "1/3", "2/3", 0.6146], ["As", "2c", "1/3", "2/3", 0.25]], "relaxed_in": "r²SCAN", "before_relaxation": {"source": "a calculated one from the Open Quantum Materials Database", "space_group": "P6_3/mmc", "cell": {"a": 3.121, "c": 22.185}, "sites": [["Ti", "4e", 0, 0, 0.1622], ["Ti", "4f", "1/3", "2/3", 0.0542], ["C", "2a", 0, 0, 0], ["C", "4f", "1/3", "2/3", 0.6133], ["As", "2c", "1/3", "2/3", 0.25]]}}, "values": {"formation_energy_eV_per_atom": -1.002, "energy_above_hull_meV_per_atom": 2, "cohesive_energy_eV_per_atom": 6.56, "band_gap_eV": 0.0, "states_at_fermi_level_per_eV_per_atom": 0.46, "unenhanced_sommerfeld_coefficient_mJ_per_K2_per_mol_of_atoms": 1.09, "density_g_per_cm3": 5.38, "volume_Å3_per_atom": 11.66, "magnetic_order": "none", "dimensions_of_bonding": 3, "is_polar": false, "nearest_neighbours_Å": {"Ti–C": 2.1, "Ti–As": 2.62}, "neighbours": {"Ti1": "3 C at 2.10 Å, 3 As at 2.62 Å and 9 Ti (3 at 2.99 and 6 at 3.14 Å) [TiC₃As₃ octahedron, angles 73 to 97°]", "Ti2": "6 C (3 at 2.17 and 3 at 2.24 Å) and 12 Ti (3 at 2.99, 3 at 3.00 and 6 at 3.14 Å) [TiC₆ octahedron]", "C1": "6 Ti at 2.17 Å", "C2": "6 Ti (3 at 2.10 and 3 at 2.24 Å)", "As": "6 Ti at 2.62 Å"}, "lowest_mixture_of_other_formulas": [{"formula": "Ti3C2As", "space_group": "P6_3/mmc", "share_of_atoms": 0.75, "formation_energy_eV_per_atom": -1.012, "structure_is_from": "OQMD"}, {"formula": "TiC", "space_group": "Fm-3m", "share_of_atoms": 0.25, "formation_energy_eV_per_atom": -0.98, "structure_is_from": "the Materials Project"}], "energy_above_that_mixture_meV_per_atom": 2}, "notes_on_the_results": {"notes": ["Through its 3 C and 3 As, Ti1 shares a face with 1 Ti, edges with 9 Ti, and corners with 9 Ti (Ti–C/As–Ti 140 to 174°). Through its 6 C, Ti2 shares edges with 12 Ti, and corners with 6 Ti (Ti–C–Ti 174 to 180°).", "The formation energy is relative to ω-Ti (lower in r²SCAN than its usual form), graphite and black As (not its usual form).", "No lower state came from starting with parallel or opposed spins."]}, "run_times": {"relaxation_and_ground_state": ["The learned potential PET-MAD, first guess at the structure, which DFT may not use (16 atoms): 11 s on 4 vCPUs (AMD EPYC).", "r²SCAN single point, 9 runs (16 atoms): from 10 s (242 k-points, light settings) to 26 s (242 k-points, spin-polarised, light settings) on 4 vCPUs (AMD EPYC), summing to 2.8 min.", "r²SCAN single point, 3 runs (spin-polarised, light settings): from 8 s (16 atoms, 242 k-points) to 34 s (32 atoms, 144 k-points) on 16 vCPUs (AMD EPYC), summing to 68 s.", "r²SCAN relaxation (16 atoms, 288 k-points, 6 steps): 13 s on 16 vCPUs (AMD EPYC).", "r²SCAN single point with band energies (16 atoms, 294 k-points, bands at 116 k-points): 11 s on 16 vCPUs (AMD EPYC).", "Together these used 37 vCPU-minutes."]}}